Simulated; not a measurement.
{"formula": "Sr2GeO4", "space_group": "Fddd", "property": "point defect", "of": {"defect": "Cl on O's site"}, "method": {"name": "r²SCAN supercell at one k-point, searched from several starting structures in PBEsol, relaxed in VASP, given its energies by single points in our DFT code, corrected for its size, and set against HSE06's band edges", "program": "VASP 6.6.1 for the supercells' structures, with our DFT code for their energies, our DFT code for the band edges and the permittivity, and pydefect 0.10.1 for the correction", "known_error": "Twenty donors' levels were 0.15 eV from measured ones on average, but the seven deeper than 0.1 eV were 0.4 off and the worst 1.4; formation energies were 0.5 eV off for Schottky and Frenkel pairs, nearly all in halides, and a like calculation of neutral oxygen vacancies was 0.8 eV off. All those tests but the oxygen vacancies' had VASP's energies for the supercells, and not our DFT code's. The cells weren't relaxed again in our DFT code, which would usually change the energies only slightly. A capture's relaxation and emission peak are more sensitive to that."}, "notes": ["Charges from +1 to −1 were calculated, in a supercell of 56 atoms whose images lie 10.5 Å apart. There, at one mean-value k-point, away from Γ, VASP relaxed eleven defect structures with PBEsol, and then, with r²SCAN, the best at each charge that the defect held. A relaxation stops, often at its first step in the second functional, once it is predicted to gain under 4 meV more in the first or 8 meV in the second, and that gain is counted. One that runs out of steps may have up to 50 meV left. The size correction (after Kumagai and Oba) uses a static permittivity of 7.5 to 9.4 by axis.", "The remaining notes are on the crystal's structure and ground state.", "The gap in r²SCAN is typically 20 to 30% too narrow, by our tests."], "caution": "Some of these results are doubtful; see the notes after them.", "structure": {"origin_choice": 2, "cell": {"a": 6.574, "b": 10.463, "c": 13.05}, "sites": [["Sr", "16f", 0.125, 0.439, 0.125], ["Ge", "8a", 0.125, 0.125, 0.125], ["O", "32h", 0.0327, 0.2689, 0.4441]], "relaxed_in": "r²SCAN", "starting_structure": "a calculated one from the Alexandria database"}, "values": {"host_band_gap_eV": 5.23, "stable_charges": [1, -1], "transition_levels": [{"charges": "+1/-1", "above_valence_band_eV": 4.11, "below_conduction_band_eV": 1.13}], "formation_energy_with_fermi_level_at_valence_band_top_eV": {"+1": -1.09, "0": 3.18, "-1": 7.12}, "formation_energy_with_fermi_level_in_mid_gap_eV": 1.52, "growth_for_these_energies": {"favours_the_defect": "most", "chemical_potentials_from_elements_at_0_K_eV": {"Cl": -2.7, "O": -3.07}, "in_equilibrium_with": ["elemental Ge", "solid Sr₃GeO₄Cl₂ from OQMD"]}, "capture_of_a_carrier": {"charge_before": -1, "captures": "hole", "zero_phonon_line_eV": 3.94, "relaxation_energy_eV": 1.29, "mean_phonon_energy_meV": 56, "huang_rhys_factor": null, "classical_barrier_to_nonradiative_capture_eV": null, "emission_peak_if_radiative_eV": 2.65, "emission_width_at_300_K_eV": 0.71}}, "ground_state": {"method": "r²SCAN", "program": "our DFT code", "energy_above_hull_meV_per_atom": 22, "magnetic_order": "none"}, "notes_on_the_results": {"notes": ["Aligned by the mean electrostatic potential, HSE06's valence-band top lies 0.80 eV below r²SCAN's, and its conduction-band bottom 0.27 eV above r²SCAN's, whose gap is 4.17 eV with the supercell's settings. Unless it is said below, a deep level stays put while those edges move, so its depth changes by that edge's shift.", "The formation energies and levels are from single points in our DFT code with r²SCAN, at the same k-point, on the structures that VASP relaxed: the perfect cell's and the defect's at charges of +1, 0 and −1. The elements' energies are our DFT code's too, as the chemical potentials are. The structures, the spins, the orbitals that decide which states count and the relaxation that follows a capture are VASP's. So are r²SCAN's own gap and band edges above, and the energy by which the perfect crystal traps a carrier, which therefore compares only roughly with the energies here.", "The level (+1/−1) takes more than one electron at once (negative U), and there the charge 0 lies 0.17 eV higher.", "At a charge of +1, it has 1 Ge at 2.26 Å and 3 Sr at 2.74 to 2.89 Å, where O had 1 Ge at 1.77 Å and 3 Sr at 2.48 to 2.57 Å. At a charge of −1, it has 3 Sr at 2.68 to 2.88 Å, 6 O at 2.95 to 3.26 Å and 1 Ge at 3.09 Å, where O had 1 Ge at 1.77 Å, 3 Sr at 2.48 to 2.57 Å and 5 O at 2.75 to 3.42 Å, and lies 0.4 Å off the site, and one Ge atom has moved 1.1 Å away from the defect's site.", "At a charge of −1 the defect can capture a hole from the valence-band top, which frees 3.94 eV. The atoms then move, by 4.6 amu^½ Å in mass-weighted distance, and give 1.29 eV to phonons, so the emission peaks at 2.65 eV. Of that relaxation, 0.36 eV is the correction for the cell's size, mostly for the ions' polarisation beyond it. The motion and its forces are only those within the cell. By the forces that set off that motion, the phonons' mean energy is 56 meV. That makes the band 0.63 eV wide at half its height in the cold, and 0.71 eV at 300 K. The classical barrier to capture and the Huang–Rhys factor are too sensitive to the small forces that were left on the initial structure to be given. Any error in HSE06's gap passes into these energies. This capture is at the level (0/−1), 3.94 eV above the valence-band top and 1.29 eV below the conduction-band bottom. That isn't among the levels above, since the state at a charge of 0 misses being stable by 0.17 eV where it comes nearest. In that state, with one unpaired electron and 77% of the atoms' spin on one Ge and two O, it has 1 Ge at 2.60 Å, 4 Sr at 2.73 to 3.62 Å and 3 O at 2.88 to 3.14 Å, where O had 1 Ge at 1.77 Å, 3 Sr at 2.48 to 2.57 Å and 3 O at 2.75 to 3.04 Å, and one Ge atom has moved 0.8 Å away from the defect's site. Stiff modes rule the phonons' mean energy, so a Huang–Rhys factor made from it would be a lower bound. The hole is taken from its band's edge, though by this method it first traps itself in this crystal, by 0.73 eV, which would lower the zero-phonon line by as much. In our tests in GaN, this method's emission peaks were 0.15 to 0.9 eV too low.", "Cl₂ and O₂ are taken as no richer than at 1000 K and 1 bar, and all else is at 0 K. With the Fermi level less than 1.09 eV above the valence-band top its energy is below zero, so it would form until it had pushed the Fermi level back. The supercell's shape and volume were held, and the strain around this Cl reaches its images, so the formation energies may be too high or too low.", "Only the nearest neighbours are listed, so longer bonds may be left out. HSE06 often makes so wide a gap too narrow, by a few tenths of an eV or, in the widest, by over 2 eV, so levels may lie further from one edge or both than is given, and one just inside the true gap may be missed. The edges' error also passes into the formation energies of charged states, and of those with a shallow or localised carrier.", "The remaining notes are on the crystal's structure and ground state.", "The crystal lies 22 meV per atom above another structure of this formula, one from the Materials Project in space group Pna2_1."]}, "run_times": {"this_property": ["Our DFT code, r²SCAN single point (14 atoms, 45 k-points): 10 s on 4 vCPUs (AMD EPYC).", "Our DFT code, HSE06 single point with band energies (14 atoms, 3×3×3 k-mesh, bands at 2 k-points): 27 s on 16 vCPUs (AMD EPYC).", "Our DFT code, r²SCAN single point with band energies (14 atoms, 5×5×5 k-mesh, bands at 4 k-points): 11 s on 4 vCPUs (AMD EPYC).", "Our DFT code, r²SCAN DFPT Γ-point phonons, permittivity and Born charges with their ground state (14 atoms, 45 k-points, further k-points of its own for the field's response): 28 s on 16 vCPUs (AMD EPYC).", "pydefect, finite-size charge corrections, 11 runs: 2 to 3 s each on 4 vCPUs (AMD EPYC), summing to 24 s.", "Our DFT code, r²SCAN single point, 4 runs (56 atoms, 1 k-point): from 14 s to 26 s (spin-polarised) on 4 vCPUs (Intel Xeon), summing to 70 s.", "Its runs, timed or not, include those on the perfect crystal, and any on an element, but not those behind its hull of competing phases."]}}